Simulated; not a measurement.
{"formula": "Pu2Pt2In", "space_group": "P4/mbm", "property": "magnetic ground state among collinear orders", "method": {"name": "r²SCAN", "program": "dft", "known_error": "On compounds of Ce, Yb and the actinides in our tests, it told rightly whether a magnet has a net moment or is an antiferromagnet in 29 of 41, and gave moments to 30 of 43 that have no magnetic order."}, "notes": ["The moments are spins alone, and a site's is that within a sphere whose radius is about 0.4 of its atom's shortest bond.", "The values with spin–orbit coupling rest on a further run, with no atom moved and the spins started along c. All the others leave it out.", "A partly filled 5f shell has several states in r²SCAN, and a calculation can end in one that is up to 0.1 eV per atom above the lowest, with another gap and another ranking of the magnetic orders. In our tests, r²SCAN's volumes for metals with moments on plutonium ran from 6% too small to 10% too large.", "The moments on plutonium are the spins alone, without the orbital moment, which opposes the spin and is usually as large or larger. The real moments on plutonium, and their order, may be quite different, and in many such metals they vanish. With five 5f electrons plutonium's real moment is about 1 μB at most, and with six it is zero, so a larger spin here doesn't mean a larger real moment.", "The fillings of the 5f orbitals in these states weren't compared, so some of the difference between them may not be a coupling of the spins.", "DFT can miss strong correlation in the 5f bands of plutonium, so the real states at the Fermi level may be quite different.", "r²SCAN can give a metal moments that are too large, or that the real one lacks, and can choose the wrong order."], "caution": "Some of these results are doubtful; see the notes after them.", "structure": {"cell": {"a": 7.718, "c": 3.827}, "sites": [["Pu", "4g", 0.1737, 0.6737, 0], ["Pt", "4h", 0.3697, 0.8697, 0.5], ["In", "2b", 0, 0, 0.5]], "relaxed_in": "r²SCAN", "starting_structure": "a calculated one from the Materials Project"}, "values": {"magnetic_order": "antiferromagnetic", "kind_of_order_is_decided_in_this_method": true, "net_moment_μB_per_formula_unit": 0.0, "site_moments_μB": {"Pu": [4.8, -4.8]}, "with_spin_orbit": {"sizes_of_spin_moments_μB": {"Pu": 4.51}}, "without_it_on_the_same_k_points": {"sizes_of_spin_moments_μB": {"Pu": 4.8}}, "list_of_orders": [{"order": "the ground state's order (spins opposed in all of the Pu–Pu pairs at 3.81 Å, half at 4.04 Å and all at 5.72 Å)", "energy_meV_per_magnetic_atom": -50}, {"order": "spins opposed in all of the Pu–Pu pairs at 3.81 Å, half at 4.04 Å and none at 5.72 Å", "energy_meV_per_magnetic_atom": -36}, {"order": "spins opposed in 2/3 of the Pu–Pu pairs at 3.81 Å, all at 4.04 Å and none at 5.72 Å", "energy_meV_per_magnetic_atom": -18.2}, {"order": "spins opposed in 1/3 of the Pu–Pu pairs at 3.81 Å, half at 4.04 Å and all at 5.72 Å", "energy_meV_per_magnetic_atom": -2.2}, {"order": "parallel spins", "energy_meV_per_magnetic_atom": 0}]}, "ground_state": {"method": "r²SCAN", "program": "dft", "energy_above_hull_meV_per_atom": 1}, "notes_on_the_results": {"notes": ["By their coarse meshes of k-points, the list's energies can be several meV off.", "Spins are opposed in all of the Pu–Pu pairs at 3.79 Å and in all at 3.83 Å.", "This is the lowest state found from 11 collinear starts. The list's distances and energies, per Pu, are from rougher runs with fewer k-points, on the structure relaxed from parallel spins. With the two compared states relaxed and with the full k-points, this state lies 53 meV per Pu below parallel spins. The list leaves out further states, from −0.4 up.", "In its magnetic order, a distortion strains the crystal by up to 0.5% and shifts atoms by up to 0.02 Å, which is averaged out in the structure that is given.", "Spin–orbit coupling takes the ground state's density of states at the Fermi level from 1.02 to 1.67 per eV per atom. So large a change may come from a sharp peak, and is then unreliable."]}}